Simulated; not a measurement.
{"material": "amorphous Er₀.₈Ba₀.₂O₀.₈₅N₀.₃₇ on GaN", "family": "amorphous insulators on GaN and silicon carbide", "design": {"channel": "GaN", "host": "Er", "guest": "Ba", "share": 0.2, "nitrogen": 0.3}, "what": "one periodic stack of partly crystallised Er₀.₈Ba₀.₂O₀.₈₅N₀.₃₇ and GaN(0001), with two interfaces", "formula": "Ba9Er37Ga120H18N139O45", "method": "Quenched from the melt with the learned potential PET-MAD, and partly relaxed in r²SCAN (our DFT code) with the channel's inner planes held. The barriers use this stack's line-up, HSE06 edges for the channel, and dielectric-dependent PBE0 edges for the vibrating glass. The channel is two mirrored halves, whose backs are capped with hydrogen and face each other across a gap.", "check_against_measurements": {"summary": "Barriers for holes were compared with 18 photoemission values from three groups, mostly of simple oxides on GaN. A change of insulator within one group's values was 0.63 eV off, against 1.03 eV for predicting no change, but among the metal oxides alone it was hardly better than predicting no change. Barriers for electrons failed the same check (1.6 eV off, no better than no change), and oxynitrides, the interface's own dipole and the other properties are unchecked.", "properties": {"barrier for holes": {"bar": "missed, with an error in a change of 0.63 eV, where 0.5 was allowed and predicting no change gives 1.03", "least_change_taken_as_resolved": "0.65 eV"}}, "failed": {"barrier for electrons": "an error in a change of 1.63 eV, against a bar of 0.50 and 1.60 for predicting no change"}}, "known_limit": "Against 12 measured cases on GaN and SiC, ten of this method's conduction edges were within about 0.8 eV, as often high as low. MgO's was about 3 eV too low, and that of an oxide of Al and Ti 1.5 eV too high. So a change in the barrier for electrons between insulators was no better than predicting none. Where our DFT code holds a lanthanide's 4f shell in the core, it uses pslibrary's PAW files with an added f projector. That projector was set by agreement with VASP, so a repeat in VASP isn't wholly independent.", "caveats": ["The learned potential treated Er as Y. DFT has Er with its 4f shell in the core, so the edges leave out any 4f levels.", "By our own rule, a cell is partly crystallised if its cations' strongest Bragg peak is over half a perfect crystal's. Glassy ones have 0.15 to 0.4 of it, and some lie between.", "The hybrid's gaps of these glasses can miss those of real films by about 2 eV either way. Silica's is 9.9 eV against a measured 8.9 (Afanas'ev and Stesmans, 2000), and MgO's barriers on GaN are 2.3 eV for holes and 0.1 for electrons, against a measured 1.2 and 2.8 (Supardan and colleagues, 2019)."], "quench_ps": 13.8, "partly_crystallised": true, "strongest_bragg_peak_of_the_cations": 0.509, "barriers_ev": {"electrons": 1.108, "holes": -0.951}, "r2scan_gap_at_one_k_point_ev": 0.839, "largest_force_left_ev_angstrom": 0.285, "structure_from_learned_potential": {"lattice_angstrom": [[9.567, 5.524, 0.0], [-9.567, 5.524, 0.0], [0.0, 0.0, 48.799]], "sites_fractional": [["Ga", 0.0086, 0.5032, 0.5758], ["Ga", 0.1517, 0.8304, 0.5772], ["Ga", 0.9973, 0.0094, 0.5771], ["Ga", 0.1659, 0.3367, 0.5656], ["Ga", 0.343, 0.6923, 0.5757], ["Ga", 0.3389, 0.1652, 0.5751], ["Ga", 0.4899, 0.4948, 0.5779], ["Ga", 0.6729, 0.832, 0.5764], ["Ga", 0.4834, 0.9757, 0.5745], ["Ga", 0.6651, 0.3376, 0.5775], ["Ga", 0.8397, 0.6693, 0.5691], ["Ga", 0.816, 0.1581, 0.5751], ["N", 0.1666, 0.6707, 0.562], ["N", 0.324, 0.9927, 0.562], ["N", 0.1707, 0.1696, 0.5623], ["N", 0.3314, 0.511, 0.5629], ["N", 0.5136, 0.8322, 0.5591], ["N", 0.4984, 0.3357, 0.5623], ["N", 0.6635, 0.6583, 0.5634], ["N", 0.8327, 0.0027, 0.562], ["N", 0.6507, 0.1613, 0.5629], ["N", 0.8398, 0.5004, 0.562], ["N", 0.9958, 0.8444, 0.5605], ["N", 0.9916, 0.3277, 0.5623], ["Ga", 0.1669, 0.6676, 0.522], ["Ga", 0.3322, 0.9986, 0.522], ["Ga", 0.1671, 0.1637, 0.5211], ["Ga", 0.3367, 0.505, 0.5214], ["Ga", 0.5021, 0.8338, 0.5205], ["Ga", 0.5003, 0.3338, 0.5223], ["Ga", 0.665, 0.6661, 0.522], ["Ga", 0.833, 0.9997, 0.5221], ["Ga", 0.6634, 0.1656, 0.5225], ["Ga", 0.8337, 0.4985, 0.5214], ["Ga", 0.0014, 0.8361, 0.5209], ["Ga", 0.9959, 0.3324, 0.5209], ["N", 0.0, 0.5, 0.5086], ["N", 0.1667, 0.8333, 0.5086], ["N", 0.0, 0.0, 0.5086], ["N", 0.1667, 0.3333, 0.5086], ["N", 0.3333, 0.6667, 0.5086], ["N", 0.3333, 0.1667, 0.5086], ["N", 0.5, 0.5, 0.5086], ["N", 0.6667, 0.8333, 0.5086], ["N", 0.5, 0.0, 0.5086], ["N", 0.6667, 0.3333, 0.5086], ["N", 0.8333, 0.6667, 0.5086], ["N", 0.8333, 0.1667, 0.5086], ["Ga", 0.0, 0.5, 0.4685], ["Ga", 0.1667, 0.8333, 0.4685], ["Ga", 0.0, 0.0, 0.4685], ["Ga", 0.1667, 0.3333, 0.4685], ["Ga", 0.3333, 0.6667, 0.4685], ["Ga", 0.3333, 0.1667, 0.4685], ["Ga", 0.5, 0.5, 0.4685], ["Ga", 0.6667, 0.8333, 0.4685], ["Ga", 0.5, 0.0, 0.4685], ["Ga", 0.6667, 0.3333, 0.4685], ["Ga", 0.8333, 0.6667, 0.4685], ["Ga", 0.8333, 0.1667, 0.4685], ["N", 0.1667, 0.6667, 0.4554], ["N", 0.3333, 1.0, 0.4554], ["N", 0.1667, 0.1667, 0.4554], ["N", 0.3333, 0.5, 0.4554], ["N", 0.5, 0.8333, 0.4554], ["N", 0.5, 0.3333, 0.4554], ["N", 0.6667, 0.6667, 0.4554], ["N", 0.8333, 1.0, 0.4554], ["N", 0.6667, 0.1667, 0.4554], ["N", 0.8333, 0.5, 0.4554], ["N", 0.0, 0.8333, 0.4554], ["N", 1.0, 0.3333, 0.4554], ["Ga", 0.1667, 0.6667, 0.4153], ["Ga", 0.3333, 1.0, 0.4153], ["Ga", 0.1667, 0.1667, 0.4153], ["Ga", 0.3333, 0.5, 0.4153], ["Ga", 0.5, 0.8333, 0.4153], ["Ga", 0.5, 0.3333, 0.4153], ["Ga", 0.6667, 0.6667, 0.4153], ["Ga", 0.8333, 1.0, 0.4153], ["Ga", 0.6667, 0.1667, 0.4153], ["Ga", 0.8333, 0.5, 0.4153], ["Ga", 0.0, 0.8333, 0.4153], ["Ga", 1.0, 0.3333, 0.4153], ["N", 0.0, 0.5, 0.4022], ["N", 0.1667, 0.8333, 0.4022], ["N", 0.0, 0.0, 0.4022], ["N", 0.1667, 0.3333, 0.4022], ["N", 0.3333, 0.6667, 0.4022], ["N", 0.3333, 0.1667, 0.4022], ["N", 0.5, 0.5, 0.4022], ["N", 0.6667, 0.8333, 0.4022], ["N", 0.5, 0.0, 0.4022], ["N", 0.6667, 0.3333, 0.4022], ["N", 0.8333, 0.6667, 0.4022], ["N", 0.8333, 0.1667, 0.4022], ["Ga", 0.0, 0.5, 0.3621], ["Ga", 0.1667, 0.8333, 0.3621], ["Ga", 0.0, 0.0, 0.3621], ["Ga", 0.1667, 0.3333, 0.3621], ["Ga", 0.3333, 0.6667, 0.3621], ["Ga", 0.3333, 0.1667, 0.3621], ["Ga", 0.5, 0.5, 0.3621], ["Ga", 0.6667, 0.8333, 0.3621], ["Ga", 0.5, 0.0, 0.3621], ["Ga", 0.6667, 0.3333, 0.3621], ["Ga", 0.8333, 0.6667, 0.3621], ["Ga", 0.8333, 0.1667, 0.3621], ["N", 0.1667, 0.6667, 0.349], ["N", 0.3333, 1.0, 0.349], ["N", 0.1667, 0.1667, 0.349], ["N", 0.3333, 0.5, 0.349], ["N", 0.5, 0.8333, 0.349], ["N", 0.5, 0.3333, 0.349], ["N", 0.6667, 0.6667, 0.349], ["N", 0.8333, 1.0, 0.349], ["N", 0.6667, 0.1667, 0.349], ["N", 0.8333, 0.5, 0.349], ["N", 0.0, 0.8333, 0.349], ["N", 1.0, 0.3333, 0.349], ["H", 0.3333, 1.0, 0.3281], ["H", 0.1667, 0.1667, 0.3281], ["H", 0.3333, 0.5, 0.3281], ["H", 0.5, 0.8333, 0.3281], ["H", 0.6667, 0.6667, 0.3281], ["H", 0.6667, 0.1667, 0.3281], ["H", 0.8333, 0.5, 0.3281], ["H", 0.0, 0.8333, 0.3281], ["H", 1.0, 0.3333, 0.3281], ["Ga", 0.0018, 0.5054, 0.9956], ["Ga", 0.1733, 0.8351, 0.9995], ["Ga", 0.0249, 0.0099, 0.0006], ["Ga", 0.1657, 0.3386, 0.0078], ["Ga", 0.337, 0.6734, 0.0095], ["Ga", 0.3147, 0.1617, 0.9991], ["Ga", 0.5043, 0.5031, 0.9965], ["Ga", 0.6692, 0.8384, 0.9977], ["Ga", 0.5033, 0.0101, 0.9989], ["Ga", 0.6708, 0.3368, 0.0054], ["Ga", 0.8425, 0.6909, 0.9973], ["Ga", 0.8518, 0.1654, 0.995], ["N", 0.166, 0.6657, 0.014], ["N", 0.3365, 0.0058, 0.013], ["N", 0.1698, 0.1791, 0.0177], ["N", 0.3388, 0.5044, 0.0126], ["N", 0.5044, 0.8427, 0.0134], ["N", 0.4955, 0.3304, 0.0104], ["N", 0.6655, 0.6694, 0.0119], ["N", 0.8426, 0.9985, 0.0118], ["N", 0.6793, 0.1711, 0.0114], ["N", 0.8355, 0.5113, 0.011], ["N", 0.0123, 0.8393, 0.0144], ["N", 0.9986, 0.339, 0.0127], ["Ga", 0.1634, 0.6666, 0.0541], ["Ga", 0.3333, 0.0002, 0.0529], ["Ga", 0.1664, 0.1657, 0.056], ["Ga", 0.3355, 0.4996, 0.0548], ["Ga", 0.5042, 0.8377, 0.0541], ["Ga", 0.4976, 0.3324, 0.0528], ["Ga", 0.6675, 0.6677, 0.0521], ["Ga", 0.835, 0.0, 0.0521], ["Ga", 0.6689, 0.1658, 0.0528], ["Ga", 0.8357, 0.504, 0.0525], ["Ga", 0.0012, 0.8338, 0.0535], ["Ga", 0.9966, 0.3334, 0.0533], ["N", 0.0, 0.5, 0.0663], ["N", 0.1667, 0.8333, 0.0663], ["N", 0.0, 0.0, 0.0663], ["N", 0.1667, 0.3333, 0.0663], ["N", 0.3333, 0.6667, 0.0663], ["N", 0.3333, 0.1667, 0.0663], ["N", 0.5, 0.5, 0.0663], ["N", 0.6667, 0.8333, 0.0663], ["N", 0.5, 0.0, 0.0663], ["N", 0.6667, 0.3333, 0.0663], ["N", 0.8333, 0.6667, 0.0663], ["N", 0.8333, 0.1667, 0.0663], ["Ga", 0.0, 0.5, 0.1064], ["Ga", 0.1667, 0.8333, 0.1064], ["Ga", 0.0, 0.0, 0.1064], ["Ga", 0.1667, 0.3333, 0.1064], ["Ga", 0.3333, 0.6667, 0.1064], ["Ga", 0.3333, 0.1667, 0.1064], ["Ga", 0.5, 0.5, 0.1064], ["Ga", 0.6667, 0.8333, 0.1064], ["Ga", 0.5, 0.0, 0.1064], ["Ga", 0.6667, 0.3333, 0.1064], ["Ga", 0.8333, 0.6667, 0.1064], ["Ga", 0.8333, 0.1667, 0.1064], ["N", 0.1667, 0.6667, 0.1196], ["N", 0.3333, 1.0, 0.1196], ["N", 0.1667, 0.1667, 0.1196], ["N", 0.3333, 0.5, 0.1196], ["N", 0.5, 0.8333, 0.1196], ["N", 0.5, 0.3333, 0.1196], ["N", 0.6667, 0.6667, 0.1196], ["N", 0.8333, 1.0, 0.1196], ["N", 0.6667, 0.1667, 0.1196], ["N", 0.8333, 0.5, 0.1196], ["N", 0.0, 0.8333, 0.1196], ["N", 1.0, 0.3333, 0.1196], ["Ga", 0.1667, 0.6667, 0.1597], ["Ga", 0.3333, 1.0, 0.1597], ["Ga", 0.1667, 0.1667, 0.1597], ["Ga", 0.3333, 0.5, 0.1597], ["Ga", 0.5, 0.8333, 0.1597], ["Ga", 0.5, 0.3333, 0.1597], ["Ga", 0.6667, 0.6667, 0.1597], ["Ga", 0.8333, 1.0, 0.1597], ["Ga", 0.6667, 0.1667, 0.1597], ["Ga", 0.8333, 0.5, 0.1597], ["Ga", 0.0, 0.8333, 0.1597], ["Ga", 1.0, 0.3333, 0.1597], ["N", 0.0, 0.5, 0.1728], ["N", 0.1667, 0.8333, 0.1728], ["N", 0.0, 0.0, 0.1728], ["N", 0.1667, 0.3333, 0.1728], ["N", 0.3333, 0.6667, 0.1728], ["N", 0.3333, 0.1667, 0.1728], ["N", 0.5, 0.5, 0.1728], ["N", 0.6667, 0.8333, 0.1728], ["N", 0.5, 0.0, 0.1728], ["N", 0.6667, 0.3333, 0.1728], ["N", 0.8333, 0.6667, 0.1728], ["N", 0.8333, 0.1667, 0.1728], ["Ga", 0.0, 0.5, 0.2129], ["Ga", 0.1667, 0.8333, 0.2129], ["Ga", 0.0, 0.0, 0.2129], ["Ga", 0.1667, 0.3333, 0.2129], ["Ga", 0.3333, 0.6667, 0.2129], ["Ga", 0.3333, 0.1667, 0.2129], ["Ga", 0.5, 0.5, 0.2129], ["Ga", 0.6667, 0.8333, 0.2129], ["Ga", 0.5, 0.0, 0.2129], ["Ga", 0.6667, 0.3333, 0.2129], ["Ga", 0.8333, 0.6667, 0.2129], ["Ga", 0.8333, 0.1667, 0.2129], ["N", 0.1667, 0.6667, 0.226], ["N", 0.3333, 1.0, 0.226], ["N", 0.1667, 0.1667, 0.226], ["N", 0.3333, 0.5, 0.226], ["N", 0.5, 0.8333, 0.226], ["N", 0.5, 0.3333, 0.226], ["N", 0.6667, 0.6667, 0.226], ["N", 0.8333, 1.0, 0.226], ["N", 0.6667, 0.1667, 0.226], ["N", 0.8333, 0.5, 0.226], ["N", 0.0, 0.8333, 0.226], ["N", 1.0, 0.3333, 0.226], ["H", 0.3333, 1.0, 0.2469], ["H", 0.1667, 0.1667, 0.2469], ["H", 0.3333, 0.5, 0.2469], ["H", 0.5, 0.8333, 0.2469], ["H", 0.6667, 0.6667, 0.2469], ["H", 0.6667, 0.1667, 0.2469], ["H", 0.8333, 0.5, 0.2469], ["H", 0.0, 0.8333, 0.2469], ["H", 1.0, 0.3333, 0.2469], ["Er", 0.1999, 0.7144, 0.6325], ["Er", 0.0327, 0.5163, 0.6932], ["N", 0.778, 0.2522, 0.9052], ["N", 0.0141, 0.5174, 0.958], ["Er", 0.3068, 0.1356, 0.6979], ["O", 0.4351, 0.4686, 0.6144], ["Er", 0.7729, 0.9393, 0.8173], ["O", 0.7839, 0.4621, 0.7939], ["O", 0.9854, 0.1094, 0.8192], ["O", 0.3817, 0.7461, 0.8463], ["Ba", 0.9426, 0.1681, 0.8697], ["O", 0.5007, 0.9424, 0.9054], ["N", 0.5005, 0.1881, 0.6727], ["Er", 0.0226, 0.1968, 0.7106], ["O", 0.3229, 0.461, 0.8419], ["Er", 0.7563, 0.2831, 0.8218], ["O", 0.5233, 0.5064, 0.7957], ["N", 0.599, 0.9738, 0.6673], ["O", 0.8895, 0.8042, 0.8063], ["Er", 0.4346, 0.6466, 0.8086], ["Er", 0.1628, 0.0027, 0.6346], ["O", 0.5051, 0.8262, 0.7248], ["Er", 0.1099, 1.0, 0.82], ["Er", 0.2368, 0.7883, 0.7715], ["Er", 0.7144, 0.5093, 0.7026], ["O", 0.7761, 0.1455, 0.6126], ["O", 0.6208, 0.8339, 0.961], ["Er", 0.5497, 0.8207, 0.8766], ["O", 0.1715, 0.145, 0.6678], ["N", 0.8728, 0.7745, 0.9617], ["O", 0.3505, 0.1508, 0.6133], ["O", 0.6579, 0.0477, 0.8412], ["Er", 0.0054, 0.8141, 0.7267], ["Er", 0.5473, 0.1534, 0.8846], ["O", 0.5881, 0.5195, 0.6692], ["N", 0.9659, 0.4242, 0.8432], ["O", 0.0475, 0.9703, 0.8628], ["O", 0.7903, 0.8475, 0.6701], ["Ba", 0.4457, 0.224, 0.7639], ["O", 0.3584, 0.0269, 0.8594], ["O", 0.7973, 0.6198, 0.9087], ["O", 0.4201, 0.1885, 0.913], ["N", 0.8911, 0.1461, 0.9578], ["O", 0.282, 0.9145, 0.6562], ["Er", 0.6736, 0.0332, 0.9361], ["Ba", 0.3249, 0.6981, 0.938], ["O", 0.1452, 0.666, 0.8974], ["Er", 0.3077, 0.0251, 0.942], ["O", 0.8047, 0.2076, 0.7824], ["Er", 0.8625, 0.3985, 0.7566], ["Er", 0.6637, 0.6872, 0.9365], ["Er", 0.5119, 0.3445, 0.6403], ["O", 0.0496, 0.4901, 0.6136], ["O", 0.0023, 0.6835, 0.7614], ["Er", 0.8283, 0.4635, 0.8791], ["Er", 0.1652, 0.8546, 0.8746], ["O", 0.2434, 0.9283, 0.7204], ["Er", 0.6247, 0.992, 0.7606], ["Ba", 0.3652, 0.3783, 0.9125], ["N", 0.2691, 0.6086, 0.7804], ["Er", 0.6968, 0.1959, 0.6945], ["N", 0.6884, 0.3789, 0.6149], ["Ba", 0.1656, 0.3279, 0.6366], ["Ba", 0.3386, 0.5421, 0.7332], ["O", 0.9451, 0.6619, 0.695], ["Er", 0.416, 0.9475, 0.8248], ["Er", 0.3759, 0.8574, 0.6939], ["O", 0.0131, 0.0595, 0.6144], ["O", 0.1013, 0.9062, 0.9162], ["Er", 0.7241, 0.6651, 0.7773], ["N", 0.1774, 0.0857, 0.9684], ["N", 0.6811, 0.3324, 0.7297], ["O", 0.2608, 0.2657, 0.725], ["O", 0.1332, 0.3786, 0.8993], ["N", 0.6325, 0.3429, 0.8538], ["N", 0.3928, 0.8346, 0.6068], ["Er", 0.8513, 0.7936, 0.8771], ["O", 0.4939, 0.6524, 0.9057], ["O", 0.9469, 0.6798, 0.8593], ["Er", 0.8077, 0.0114, 0.6429], ["O", 0.4956, 0.5081, 0.9592], ["O", 0.9388, 0.2347, 0.6671], ["N", 0.2483, 0.6394, 0.6743], ["O", 0.7389, 0.6844, 0.7314], ["Er", 0.9736, 0.9861, 0.9415], ["Er", 0.1835, 0.5338, 0.8642], ["N", 0.1804, 0.8303, 0.8152], ["N", 0.0408, 0.3985, 0.7286], ["Er", 0.4529, 0.367, 0.8312], ["O", 0.7038, 0.8288, 0.6133], ["O", 0.1969, 0.8162, 0.9625], ["N", 0.636, 0.8164, 0.7837], ["O", 0.6951, 0.7938, 0.8512], ["O", 0.7778, 0.0881, 0.7222], ["O", 0.3023, 0.194, 0.808], ["Er", 0.8494, 0.3452, 0.6334], ["Ba", 0.5076, 0.6873, 0.648], ["O", 0.9583, 0.9816, 0.7225], ["Er", 0.7287, 0.8732, 0.7105], ["Er", 0.9705, 0.3417, 0.9314], ["Er", 0.4951, 0.0387, 0.6378], ["N", 0.4474, 0.9965, 0.7795], ["O", 0.502, 0.031, 0.9617], ["Er", 0.9666, 0.6451, 0.8157], ["Er", 0.9951, 0.6901, 0.9369], ["Ba", 0.0997, 0.3252, 0.7914], ["Ba", 0.8284, 0.6816, 0.6409], ["N", 0.0638, 0.7899, 0.6128], ["O", 0.7936, 0.9125, 0.91], ["O", 0.8188, 0.408, 0.6733]]}, "structure_after_r2scan": {"lattice_angstrom": [[9.567, 5.524, 0.0], [-9.567, 5.524, 0.0], [0.0, 0.0, 48.799]], "sites_fractional": [["Ga", 0.0016, 0.4976, 0.5762], ["Ga", 0.152, 0.8265, 0.5765], ["Ga", 0.9948, 0.0053, 0.5749], ["Ga", 0.1691, 0.3388, 0.5657], ["Ga", 0.3375, 0.6894, 0.576], ["Ga", 0.3342, 0.1653, 0.5759], ["Ga", 0.495, 0.4975, 0.5788], ["Ga", 0.67, 0.83, 0.5773], ["Ga", 0.4812, 0.9742, 0.5752], ["Ga", 0.6583, 0.3268, 0.5787], ["Ga", 0.8601, 0.6784, 0.5774], ["Ga", 0.8237, 0.1588, 0.5755], ["N", 0.1611, 0.6645, 0.5617], ["N", 0.3246, 0.9946, 0.5624], ["N", 0.1694, 0.1702, 0.5617], ["N", 0.3348, 0.512, 0.5631], ["N", 0.5093, 0.8297, 0.5598], ["N", 0.4966, 0.3338, 0.5629], ["N", 0.6729, 0.6613, 0.5656], ["N", 0.8285, 0.9986, 0.5615], ["N", 0.6543, 0.1565, 0.5635], ["N", 0.8333, 0.497, 0.5642], ["N", 0.0003, 0.8454, 0.5595], ["N", 0.9948, 0.3287, 0.5618], ["Ga", 0.1659, 0.6667, 0.522], ["Ga", 0.3319, 0.9988, 0.5223], ["Ga", 0.1671, 0.1639, 0.5211], ["Ga", 0.3379, 0.5058, 0.5217], ["Ga", 0.5024, 0.8337, 0.5211], ["Ga", 0.5002, 0.3339, 0.5229], ["Ga", 0.6687, 0.6664, 0.5239], ["Ga", 0.8319, 0.999, 0.522], ["Ga", 0.6638, 0.1651, 0.523], ["Ga", 0.8327, 0.4999, 0.5233], ["Ga", 0.9998, 0.8343, 0.521], ["Ga", 0.9963, 0.3329, 0.5211], ["N", 0.0, 0.5, 0.5086], ["N", 0.1667, 0.8333, 0.5086], ["N", 0.0, 0.0, 0.5086], ["N", 0.1667, 0.3333, 0.5086], ["N", 0.3333, 0.6667, 0.5086], ["N", 0.3333, 0.1667, 0.5086], ["N", 0.5, 0.5, 0.5086], ["N", 0.6667, 0.8333, 0.5086], ["N", 0.5, 0.0, 0.5086], ["N", 0.6667, 0.3333, 0.5086], ["N", 0.8333, 0.6667, 0.5086], ["N", 0.8333, 0.1667, 0.5086], ["Ga", 0.0, 0.5, 0.4685], ["Ga", 0.1667, 0.8333, 0.4685], ["Ga", 0.0, 0.0, 0.4685], ["Ga", 0.1667, 0.3333, 0.4685], ["Ga", 0.3333, 0.6667, 0.4685], ["Ga", 0.3333, 0.1667, 0.4685], ["Ga", 0.5, 0.5, 0.4685], ["Ga", 0.6667, 0.8333, 0.4685], ["Ga", 0.5, 0.0, 0.4685], ["Ga", 0.6667, 0.3333, 0.4685], ["Ga", 0.8333, 0.6667, 0.4685], ["Ga", 0.8333, 0.1667, 0.4685], ["N", 0.1667, 0.6667, 0.4554], ["N", 0.3333, 1.0, 0.4554], ["N", 0.1667, 0.1667, 0.4554], ["N", 0.3333, 0.5, 0.4554], ["N", 0.5, 0.8333, 0.4554], ["N", 0.5, 0.3333, 0.4554], ["N", 0.6667, 0.6667, 0.4554], ["N", 0.8333, 1.0, 0.4554], ["N", 0.6667, 0.1667, 0.4554], ["N", 0.8333, 0.5, 0.4554], ["N", 0.0, 0.8333, 0.4554], ["N", 1.0, 0.3333, 0.4554], ["Ga", 0.1667, 0.6667, 0.4153], ["Ga", 0.3333, 1.0, 0.4153], ["Ga", 0.1667, 0.1667, 0.4153], ["Ga", 0.3333, 0.5, 0.4153], ["Ga", 0.5, 0.8333, 0.4153], ["Ga", 0.5, 0.3333, 0.4153], ["Ga", 0.6667, 0.6667, 0.4153], ["Ga", 0.8333, 1.0, 0.4153], ["Ga", 0.6667, 0.1667, 0.4153], ["Ga", 0.8333, 0.5, 0.4153], ["Ga", 0.0, 0.8333, 0.4153], ["Ga", 1.0, 0.3333, 0.4153], ["N", 0.0, 0.5, 0.4022], ["N", 0.1667, 0.8333, 0.4022], ["N", 0.0, 0.0, 0.4022], ["N", 0.1667, 0.3333, 0.4022], ["N", 0.3333, 0.6667, 0.4022], ["N", 0.3333, 0.1667, 0.4022], ["N", 0.5, 0.5, 0.4022], ["N", 0.6667, 0.8333, 0.4022], ["N", 0.5, 0.0, 0.4022], ["N", 0.6667, 0.3333, 0.4022], ["N", 0.8333, 0.6667, 0.4022], ["N", 0.8333, 0.1667, 0.4022], ["Ga", 0.0, 0.5, 0.3621], ["Ga", 0.1667, 0.8333, 0.3621], ["Ga", 0.0, 0.0, 0.3621], ["Ga", 0.1667, 0.3333, 0.3621], ["Ga", 0.3333, 0.6667, 0.3621], ["Ga", 0.3333, 0.1667, 0.3621], ["Ga", 0.5, 0.5, 0.3621], ["Ga", 0.6667, 0.8333, 0.3621], ["Ga", 0.5, 0.0, 0.3621], ["Ga", 0.6667, 0.3333, 0.3621], ["Ga", 0.8333, 0.6667, 0.3621], ["Ga", 0.8333, 0.1667, 0.3621], ["N", 0.1667, 0.6667, 0.349], ["N", 0.3333, 1.0, 0.349], ["N", 0.1667, 0.1667, 0.349], ["N", 0.3333, 0.5, 0.349], ["N", 0.5, 0.8333, 0.349], ["N", 0.5, 0.3333, 0.349], ["N", 0.6667, 0.6667, 0.349], ["N", 0.8333, 1.0, 0.349], ["N", 0.6667, 0.1667, 0.349], ["N", 0.8333, 0.5, 0.349], ["N", 0.0, 0.8333, 0.349], ["N", 1.0, 0.3333, 0.349], ["H", 0.3333, 1.0, 0.3281], ["H", 0.1667, 0.1667, 0.3281], ["H", 0.3333, 0.5, 0.3281], ["H", 0.5, 0.8333, 0.3281], ["H", 0.6667, 0.6667, 0.3281], ["H", 0.6667, 0.1667, 0.3281], ["H", 0.8333, 0.5, 0.3281], ["H", 0.0, 0.8333, 0.3281], ["H", 1.0, 0.3333, 0.3281], ["Ga", 0.9999, 0.5025, 0.995], ["Ga", 0.1723, 0.8326, 0.9984], ["Ga", 0.0231, 0.0069, 0.9992], ["Ga", 0.1648, 0.3357, 0.0065], ["Ga", 0.3362, 0.6722, 0.0084], ["Ga", 0.3139, 0.1585, 0.998], ["Ga", 0.5057, 0.5036, 0.9961], ["Ga", 0.6692, 0.8371, 0.997], ["Ga", 0.5017, 0.0085, 0.9984], ["Ga", 0.6705, 0.3351, 0.0044], ["Ga", 0.8423, 0.6889, 0.9965], ["Ga", 0.8526, 0.1634, 0.9943], ["N", 0.1652, 0.664, 0.0137], ["N", 0.3349, 0.0032, 0.0128], ["N", 0.169, 0.1763, 0.0169], ["N", 0.3382, 0.5028, 0.0123], ["N", 0.504, 0.8413, 0.0131], ["N", 0.4953, 0.3294, 0.0101], ["N", 0.6663, 0.6692, 0.0118], ["N", 0.8421, 0.9967, 0.0117], ["N", 0.678, 0.1694, 0.0113], ["N", 0.8345, 0.5094, 0.0111], ["N", 0.0121, 0.8376, 0.0139], ["N", 0.9986, 0.3369, 0.0126], ["Ga", 0.1633, 0.6665, 0.0535], ["Ga", 0.333, 0.9999, 0.0524], ["Ga", 0.1662, 0.1656, 0.0552], ["Ga", 0.3352, 0.4993, 0.0542], ["Ga", 0.504, 0.8376, 0.0535], ["Ga", 0.4975, 0.3322, 0.0522], ["Ga", 0.6678, 0.6679, 0.0517], ["Ga", 0.8351, 0.9997, 0.0516], ["Ga", 0.669, 0.1658, 0.0523], ["Ga", 0.8352, 0.5039, 0.0521], ["Ga", 0.0014, 0.8339, 0.0529], ["Ga", 0.9967, 0.3333, 0.0528], ["N", 0.0, 0.5, 0.0663], ["N", 0.1667, 0.8333, 0.0663], ["N", 0.0, 0.0, 0.0663], ["N", 0.1667, 0.3333, 0.0663], ["N", 0.3333, 0.6667, 0.0663], ["N", 0.3333, 0.1667, 0.0663], ["N", 0.5, 0.5, 0.0663], ["N", 0.6667, 0.8333, 0.0663], ["N", 0.5, 0.0, 0.0663], ["N", 0.6667, 0.3333, 0.0663], ["N", 0.8333, 0.6667, 0.0663], ["N", 0.8333, 0.1667, 0.0663], ["Ga", 0.0, 0.5, 0.1064], ["Ga", 0.1667, 0.8333, 0.1064], ["Ga", 0.0, 0.0, 0.1064], ["Ga", 0.1667, 0.3333, 0.1064], ["Ga", 0.3333, 0.6667, 0.1064], ["Ga", 0.3333, 0.1667, 0.1064], ["Ga", 0.5, 0.5, 0.1064], ["Ga", 0.6667, 0.8333, 0.1064], ["Ga", 0.5, 0.0, 0.1064], ["Ga", 0.6667, 0.3333, 0.1064], ["Ga", 0.8333, 0.6667, 0.1064], ["Ga", 0.8333, 0.1667, 0.1064], ["N", 0.1667, 0.6667, 0.1196], ["N", 0.3333, 1.0, 0.1196], ["N", 0.1667, 0.1667, 0.1196], ["N", 0.3333, 0.5, 0.1196], ["N", 0.5, 0.8333, 0.1196], ["N", 0.5, 0.3333, 0.1196], ["N", 0.6667, 0.6667, 0.1196], ["N", 0.8333, 1.0, 0.1196], ["N", 0.6667, 0.1667, 0.1196], ["N", 0.8333, 0.5, 0.1196], ["N", 0.0, 0.8333, 0.1196], ["N", 1.0, 0.3333, 0.1196], ["Ga", 0.1667, 0.6667, 0.1597], ["Ga", 0.3333, 1.0, 0.1597], ["Ga", 0.1667, 0.1667, 0.1597], ["Ga", 0.3333, 0.5, 0.1597], ["Ga", 0.5, 0.8333, 0.1597], ["Ga", 0.5, 0.3333, 0.1597], ["Ga", 0.6667, 0.6667, 0.1597], ["Ga", 0.8333, 1.0, 0.1597], ["Ga", 0.6667, 0.1667, 0.1597], ["Ga", 0.8333, 0.5, 0.1597], ["Ga", 0.0, 0.8333, 0.1597], ["Ga", 1.0, 0.3333, 0.1597], ["N", 0.0, 0.5, 0.1728], ["N", 0.1667, 0.8333, 0.1728], ["N", 0.0, 0.0, 0.1728], ["N", 0.1667, 0.3333, 0.1728], ["N", 0.3333, 0.6667, 0.1728], ["N", 0.3333, 0.1667, 0.1728], ["N", 0.5, 0.5, 0.1728], ["N", 0.6667, 0.8333, 0.1728], ["N", 0.5, 0.0, 0.1728], ["N", 0.6667, 0.3333, 0.1728], ["N", 0.8333, 0.6667, 0.1728], ["N", 0.8333, 0.1667, 0.1728], ["Ga", 0.0, 0.5, 0.2129], ["Ga", 0.1667, 0.8333, 0.2129], ["Ga", 0.0, 0.0, 0.2129], ["Ga", 0.1667, 0.3333, 0.2129], ["Ga", 0.3333, 0.6667, 0.2129], ["Ga", 0.3333, 0.1667, 0.2129], ["Ga", 0.5, 0.5, 0.2129], ["Ga", 0.6667, 0.8333, 0.2129], ["Ga", 0.5, 0.0, 0.2129], ["Ga", 0.6667, 0.3333, 0.2129], ["Ga", 0.8333, 0.6667, 0.2129], ["Ga", 0.8333, 0.1667, 0.2129], ["N", 0.1667, 0.6667, 0.226], ["N", 0.3333, 1.0, 0.226], ["N", 0.1667, 0.1667, 0.226], ["N", 0.3333, 0.5, 0.226], ["N", 0.5, 0.8333, 0.226], ["N", 0.5, 0.3333, 0.226], ["N", 0.6667, 0.6667, 0.226], ["N", 0.8333, 1.0, 0.226], ["N", 0.6667, 0.1667, 0.226], ["N", 0.8333, 0.5, 0.226], ["N", 0.0, 0.8333, 0.226], ["N", 1.0, 0.3333, 0.226], ["H", 0.3333, 1.0, 0.2469], ["H", 0.1667, 0.1667, 0.2469], ["H", 0.3333, 0.5, 0.2469], ["H", 0.5, 0.8333, 0.2469], ["H", 0.6667, 0.6667, 0.2469], ["H", 0.6667, 0.1667, 0.2469], ["H", 0.8333, 0.5, 0.2469], ["H", 0.0, 0.8333, 0.2469], ["H", 1.0, 0.3333, 0.2469], ["Er", 0.1758, 0.6995, 0.6323], ["Er", 0.0009, 0.4829, 0.6936], ["N", 0.7665, 0.2382, 0.9073], ["N", 0.0047, 0.5086, 0.9575], ["Er", 0.2592, 0.1059, 0.6959], ["O", 0.4395, 0.4675, 0.6153], ["Er", 0.7513, 0.9494, 0.8151], ["O", 0.8283, 0.4254, 0.7934], ["O", 0.9674, 0.0941, 0.8213], ["O", 0.3706, 0.7323, 0.8466], ["Ba", 0.9319, 0.1459, 0.8725], ["O", 0.5009, 0.9346, 0.9065], ["N", 0.459, 0.1716, 0.6738], ["Er", 0.9925, 0.1765, 0.711], ["O", 0.3063, 0.4423, 0.8415], ["Er", 0.7476, 0.2633, 0.8246], ["O", 0.5238, 0.5001, 0.7987], ["N", 0.5775, 0.9801, 0.664], ["O", 0.8682, 0.7942, 0.8068], ["Er", 0.4231, 0.6328, 0.8109], ["Er", 0.1343, 0.9843, 0.6324], ["O", 0.4805, 0.8118, 0.7216], ["Er", 0.0819, 0.9822, 0.8199], ["Er", 0.2117, 0.7636, 0.7774], ["Er", 0.6913, 0.482, 0.7067], ["O", 0.8319, 0.1676, 0.6131], ["O", 0.6229, 0.8327, 0.9605], ["Er", 0.5409, 0.8193, 0.8751], ["O", 0.1175, 0.0987, 0.6659], ["N", 0.8725, 0.7698, 0.961], ["O", 0.3227, 0.1439, 0.6142], ["O", 0.6321, 0.0293, 0.8432], ["Er", 0.9857, 0.7963, 0.7288], ["Er", 0.5378, 0.1403, 0.8852], ["O", 0.5878, 0.5119, 0.6707], ["N", 0.9522, 0.3859, 0.8485], ["O", 0.0292, 0.944, 0.8623], ["O", 0.7557, 0.843, 0.673], ["Ba", 0.4013, 0.1816, 0.7624], ["O", 0.3451, 0.9963, 0.8641], ["O", 0.7914, 0.6121, 0.9086], ["O", 0.4191, 0.1831, 0.9137], ["N", 0.8924, 0.1411, 0.9574], ["O", 0.2467, 0.8955, 0.6548], ["Er", 0.6677, 0.0314, 0.9365], ["Ba", 0.3191, 0.6864, 0.9353], ["O", 0.117, 0.6441, 0.8966], ["Er", 0.2996, 0.0132, 0.9403], ["O", 0.7542, 0.134, 0.7866], ["Er", 0.8198, 0.3106, 0.7563], ["Er", 0.665, 0.6884, 0.9352], ["Er", 0.4979, 0.338, 0.6422], ["O", 0.0264, 0.4838, 0.6144], ["O", 0.9993, 0.7142, 0.7666], ["Er", 0.8187, 0.4494, 0.8792], ["Er", 0.1394, 0.8277, 0.8715], ["O", 0.2137, 0.91, 0.7175], ["Er", 0.5788, 0.9545, 0.7603], ["Ba", 0.3692, 0.3754, 0.9126], ["N", 0.2597, 0.5933, 0.7831], ["Er", 0.6576, 0.174, 0.6946], ["N", 0.6432, 0.3082, 0.6169], ["Ba", 0.1213, 0.2906, 0.6349], ["Ba", 0.3043, 0.5197, 0.7347], ["O", 0.918, 0.6282, 0.7001], ["Er", 0.3953, 0.933, 0.8271], ["Er", 0.3406, 0.8396, 0.693], ["O", 0.9995, 0.0402, 0.6119], ["O", 0.0988, 0.8962, 0.9163], ["Er", 0.7027, 0.67, 0.7776], ["N", 0.1774, 0.0789, 0.9675], ["N", 0.6471, 0.2966, 0.7317], ["O", 0.2236, 0.244, 0.7211], ["O", 0.1323, 0.3746, 0.9012], ["N", 0.6225, 0.3251, 0.8533], ["N", 0.3664, 0.8289, 0.6062], ["Er", 0.8294, 0.774, 0.8748], ["O", 0.4999, 0.653, 0.9042], ["O", 0.9128, 0.6515, 0.8573], ["Er", 0.7697, 0.0003, 0.6447], ["O", 0.4984, 0.5125, 0.9589], ["O", 0.9221, 0.2351, 0.6701], ["N", 0.2143, 0.6264, 0.6738], ["O", 0.7187, 0.6679, 0.7323], ["Er", 0.9729, 0.9745, 0.94], ["Er", 0.1672, 0.5144, 0.866], ["N", 0.1568, 0.8075, 0.8207], ["N", 0.0129, 0.3736, 0.7296], ["Er", 0.4384, 0.3499, 0.831], ["O", 0.6767, 0.8314, 0.6148], ["O", 0.1946, 0.8072, 0.9617], ["N", 0.6123, 0.801, 0.7833], ["O", 0.6905, 0.8059, 0.8501], ["O", 0.7519, 0.0758, 0.7239], ["O", 0.2885, 0.1702, 0.8103], ["Er", 0.8324, 0.334, 0.6353], ["Ba", 0.4864, 0.6742, 0.6504], ["O", 0.9353, 0.9612, 0.7238], ["Er", 0.7115, 0.8571, 0.7144], ["Er", 0.9628, 0.3325, 0.9314], ["Er", 0.4586, 0.0381, 0.6379], ["N", 0.4108, 0.9647, 0.7807], ["O", 0.499, 0.0301, 0.9614], ["Er", 0.9384, 0.6379, 0.8135], ["Er", 0.9897, 0.681, 0.9352], ["Ba", 0.0812, 0.3347, 0.7996], ["Ba", 0.8246, 0.6871, 0.6506], ["N", 0.0219, 0.7587, 0.6096], ["O", 0.799, 0.8997, 0.9099], ["O", 0.7829, 0.3842, 0.6752]]}, "definitions": "The barrier for holes is the channel's valence edge less the insulator's, and that for electrons is the insulator's conduction edge less the channel's. By our own rule, the glass's valence edge passes over one filled level for every 20 anions, which in oxides usually puts it 0.2 to 0.7 eV under the highest, and with nitrogen can put it further. Its conduction edge passes over up to as many empty levels that are spread over fewer than ten atoms.", "run_times": ["r²SCAN and HSE06 on the channel's crystal in our DFT code (4 atoms): 11 s on 16 vCPUs (Intel Xeon).", "melt, quench and vibrations of the glass with PET-MAD, 6 runs (100 atoms): 1,430 to 2,429 s each on 4 vCPUs (AMD EPYC).", "r²SCAN relaxation of the glass in our DFT code, 6 runs (100 atoms): 231 to 863 s each on 16 vCPUs (Intel Xeon).", "levels of the glass in our DFT code, once with HSE06 and twice with dielectric-dependent PBE0, 6 runs (100 atoms): 412 to 909 s each on 16 vCPUs (Intel Xeon).", "melt and quench of the insulator on the channel with PET-MAD, 10 runs (278 atoms): 721 to 1,579 s each on 16 vCPUs (AMD EPYC, Intel Xeon).", "r²SCAN relaxation of the stack in our DFT code, 10 runs (368 atoms): 763 to 2,109 s each on 16 vCPUs (Intel Xeon)."]}